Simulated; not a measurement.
{"formula": "NaOH", "space_group": "Pbcm", "property": "band gap", "method": {"name": "HSE06, without phonons or spin–orbit coupling, but for the values that name the coupling", "program": "dft", "known_error": "In our tests on crystals other than halides to which it gave 4 to 6 eV, HSE06 missed 14 measured band gaps by 0.4 eV on average, nearly always too narrow, and 28 edges of absorption by as much, either way."}, "values": {"band_gap_eV": 5.38, "gap_type": "direct", "valence_top_at": "Γ", "conduction_bottom_at": "Γ", "least_direct_gap_eV": 5.38, "band_gap_with_spin_orbit_eV": 5.38}, "structure": {"cell": {"a": 3.129, "b": 5.934, "c": 6.124}, "sites": [["Na", "4c", 0.1636, 0.25, 0], ["O", "4d", 0.2894, 0.5724, 0.25], ["H", "4d", 0.4522, 0.9835, 0.25]], "relaxed_in": "r²SCAN", "starting_structure": "a calculated one from the Materials Project"}, "ground_state": {"method": "r²SCAN", "program": "dft", "energy_above_hull_meV_per_atom": 0, "band_gap_eV": 4.33, "magnetic_order": "none"}, "notes_on_the_results": {"notes": ["Spin–orbit coupling doesn't change the gap in r²SCAN on this structure, and so is taken not to change HSE06's."]}, "run_times": {"this_property": ["HSE06 single point with band energies (12 atoms, 54 k-points, bands at 3 k-points): 8 s on 16 vCPUs (Intel Xeon).", "r²SCAN+SOC single point with band energies (12 atoms, 90 k-points, with a search for the band edges over many further k-points): 5 s on 16 vCPUs (AMD EPYC).", "Together these used 3.5 vCPU-minutes.", "Of these, the runs added for a study of the band edges with spin–orbit coupling (methods run: r²SCAN+SOC) used 80 vCPU-seconds.", "A calculation may also rest on runs that weren't added for it."]}}